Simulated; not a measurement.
{"formula": "BiCrO3", "space_group": "R3c", "property": "Bader charges", "method": {"name": "r²SCAN+U (U = 1 eV on Cr), with Bader's analysis of the density", "program": "our DFT code", "known_error": "In our tests on over 100 crystals, our DFT code's and VASP's mean charges of an element differed by 0.01 e in the median, and by about 0.3 e at most, in perchlorates, where our DFT code's match a calculation with all the electrons."}, "notes": ["A Bader charge is not an oxidation state: in a salt it's usually smaller, and in an alloy it also counts how the atoms share the space.", "Our own script averages the atoms' charges, and gives any maximum of the density on a bond between two like atoms of a non-metal or metalloid to those atoms.", "The values leave out spin–orbit coupling.", "The remaining notes are on the crystal's structure and ground state.", "In our tests on oxides, the gap in r²SCAN with a U missed measured ones by 0.5 eV on average, and was about as often too wide as too narrow.", "With spin–orbit coupling a gap in r²SCAN+U is usually too narrow, so it needn't be nearer the real one than the gap without.", "r²SCAN+U can choose the wrong magnetic order, or give one to a crystal that really has none."], "values": {"mean_charges_e": {"Bi": 1.95, "Cr": 1.87, "O": -1.27}, "mean_basin_volumes_Å3": {"Bi": 17.1, "Cr": 7.6, "O": 11.7}}, "structure": {"cell": {"a": 5.522, "c": 13.591}, "sites": [["Bi", "6a", 0, 0, 0], ["Cr", "6a", 0, 0, 0.222], ["O", "18b", 0.1093, 0.3501, 0.295]], "relaxed_in": "r²SCAN+U (U = 1 eV on Cr)", "starting_structure": "a calculated one from the Alexandria database"}, "ground_state": {"method": "r²SCAN+U", "program": "our DFT code", "energy_above_hull_meV_per_atom": 18, "magnetic_order": "antiferromagnetic"}, "run_times": {"this_property": ["Our DFT code, r²SCAN+U single point with Bader charges (10 atoms, 7×7×7 k-mesh, spin-polarised): 53 s on 4 vCPUs (AMD EPYC)."]}}